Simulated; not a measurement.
{"formula": "Ba2InRuO6", "space_group": "P-3m1", "property": "a calculation that gave no result", "of": {"calculation": "a core-hole calculation", "settings": {"element": "O", "functional": "hse06"}}, "method": {"name": "a core-hole calculation in HSE06, for the crystal as relaxed in r²SCAN", "program": "dft"}, "notes": ["The remaining notes are on the crystal's structure and ground state.", "A real form can lie above another if it is made at high pressure or temperature. DFT can also misrank two forms, as r²SCAN puts rutile above anatase, and hcp Co above bcc.", "r²SCAN can choose the wrong magnetic order, or give one to a crystal that really has none."], "caution": "The crystal's structure or ground state is in some doubt; see the notes after the results.", "structure": {"cell": {"a": 5.862, "c": 14.509}, "sites": [["Ba", "2c", 0, 0, 0.2473], ["Ba", "2d", "1/3", "2/3", 0.0946], ["Ba", "2d", "1/3", "2/3", 0.4019], ["In", "1a", 0, 0, 0], ["In", "2d", "1/3", "2/3", 0.6514], ["Ru", "1b", 0, 0, 0.5], ["Ru", "2d", "1/3", "2/3", 0.8431], ["O", "6i", 0.1561, 0.8439, 0.5778], ["O", "6i", 0.1728, 0.8272, 0.9155], ["O", "6i", 0.513, 0.487, 0.2427]], "relaxed_in": "r²SCAN", "starting_structure": "a measured one from the Crystallography Open Database"}, "ground_state": {"method": "r²SCAN", "program": "dft", "energy_above_hull_meV_per_atom": 29, "magnetic_order": "antiferromagnetic"}, "notes_on_the_results": {"notes": ["The supercell needed more memory than a run is given here.", "The remaining notes are on the crystal's structure and ground state.", "The crystal lies 29 meV per atom above another structure of this formula, one from Alexandria in space group Fm-3m.", "Without a U, the gap in r²SCAN of a compound with moments on an open d shell can be several times too narrow.", "The ground state leaves out spin–orbit coupling, which is strong on Ru, and can change or remove the moments, and with them the order and any gap."]}, "run_times": {"this_calculation": ["HSE06 single point (60 atoms, 18 k-points, spin-polarised): 2.5 min on 16 vCPUs (AMD EPYC).", "PBEsol+U DFPT permittivity and Born charges with their ground state (60 atoms, 24 k-points, 64-point k-mesh for the field's response in a reduced basis, spin-polarised): 51 min on 32 vCPUs (Intel Xeon).", "pydefect, image-charge correction: 2 s on 4 vCPUs (AMD EPYC).", "HSE06 ΔSCF core-level binding energy from a ground state and a core-hole run, 2 runs (120 atoms, 9 k-points, spin-polarised): 5.0 to 5.1 h each on 32 vCPUs (Intel Xeon).", "HSE06 ΔSCF core-level binding energy from a ground state and a core-hole run, out of memory (120 atoms, 9 k-points, spin-polarised): 41 s on 32 vCPUs (AMD EPYC).", "Together these used 351 vCPU-hours."]}}